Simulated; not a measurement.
{"formula": "SrCo2SbF8", "space_group": "P-1", "property": "phonon spectrum", "method": {"name": "harmonic phonons by finite displacements in r²SCAN+U", "program": "Our DFT code for the forces and phonopy 4.13 for the dynamical matrices, with our own scripts for the force constants, their interpolation and the sums", "known_error": "In our tests of r²SCAN, 11 of 136 crystals with a measured structure had an imaginary mode, and in 7 crystals whose lowest mode was at 20i to 73i cm⁻¹, VASP's lay within 9 cm⁻¹ of it. Those tests had phonopy's usual interpolation, and not this one, which hasn't been tested against measurement. It's least sure for the softest sound waves, which it can make too stiff or too soft, above all in layers, chains or molecules."}, "notes": ["The force constants are from frozen waves at 8 distinct wavevectors, on a superlattice that is at least 8 Å across.", "The electrons are smeared by 0.15 eV, which weakens any anomaly that comes from the Fermi surface.", "The zone's boundary is listed only where a wave doubles the cell.", "r²SCAN can invent an imaginary mode in a magnetic metal: in our test it gave a stable ferromagnet (hcp Co) a large one, in two programs.", "The k-points can move a metal's low modes far: in our tests a denser mesh raised one by half in one metal, and made a large imaginary one real in another.", "A negative frequency is an imaginary one.", "Wavevectors q are in the reciprocal axes of the conventional cell.", "The values leave out spin–orbit coupling.", "The remaining notes are on the crystal's structure and ground state.", "r²SCAN+U can choose the wrong magnetic order, or give one to a crystal that really has none."], "caution": "Some of these results are doubtful; see the notes after them.", "structure": {"cell": {"a": 4.02, "b": 5.385, "c": 7.757, "alpha": 83.99, "beta": 88.63, "gamma": 83.01}, "sites": [["Sr", "1a", 0, 0, 0], ["Co", "2i", 0.4627, 0.4656, 0.2243], ["Sb", "1b", 0, 0, 0.5], ["F", "2i", 0.0586, 0.7308, 0.7568], ["F", "2i", 0.0877, 0.752, 0.2844], ["F", "2i", 0.443, 0.2386, 0.4618], ["F", "2i", 0.4517, 0.2693, 0.9901]], "relaxed_in": "r²SCAN+U (U = 2.3 eV on Co)", "starting_structure": "a calculated one from the Alexandria database"}, "values": {"has_imaginary_modes": true, "most_imaginary_frequency_cm-1": -218, "most_imaginary_at": "q = (1/2, 1/2, 0)", "highest_frequency_cm-1": 418, "optical_frequencies_at_gamma_cm-1": [-207, -163, 55, 76, 94, 104, 126, 128, 139, 145, 154, 159, 161, 169, 184, 192, 197, 212, 226, 236, 241, 255, 270, 272, 288, 291, 308, 311, 318, 330, 348, 390, 405], "frequencies_at_zone_boundary_cm-1": {"q = (1/2, 1/2, 0)": [-218, -112, -99, -59, 58, 78, 82, 92, 102, 113, 126, 146, 154, 175, 177, 181, 182, 194, 202, 215, 215, 226, 239, 254, 257, 263, 273, 282, 285, 293, 304, 308, 323, 328, 358, 410], "q = (1/2, 0, 1/2)": [-199, -110, -104, 32, 81, 84, 99, 108, 123, 124, 131, 134, 150, 160, 170, 172, 182, 191, 201, 206, 208, 227, 228, 233, 236, 247, 262, 269, 277, 291, 291, 326, 336, 363, 364, 418], "q = (0, 1/2, 1/2)": [-198, -160, 40, 66, 74, 78, 80, 88, 94, 99, 113, 123, 129, 142, 160, 185, 187, 194, 205, 207, 220, 222, 245, 245, 256, 266, 275, 284, 284, 301, 307, 309, 325, 343, 372, 407], "q = (1/2, 1/2, 1/2)": [-180, -147, -102, -63, 57, 72, 80, 103, 111, 133, 140, 146, 149, 161, 172, 180, 181, 203, 204, 211, 222, 233, 236, 249, 252, 263, 265, 272, 279, 300, 308, 311, 313, 328, 367, 409], "q = (0, 1/2, 0)": [-175, -142, -48, -35, 43, 64, 78, 80, 82, 93, 108, 123, 124, 137, 153, 175, 185, 199, 208, 214, 226, 236, 236, 251, 260, 264, 270, 282, 290, 294, 307, 326, 332, 336, 356, 412], "q = (0, 0, 1/2)": [-175, -151, -13, 42, 56, 62, 75, 94, 104, 106, 126, 132, 141, 142, 154, 163, 172, 194, 201, 206, 217, 219, 229, 246, 258, 265, 277, 279, 288, 301, 311, 319, 328, 349, 391, 406], "q = (1/2, 0, 0)": [-168, -145, -102, 43, 72, 87, 89, 107, 118, 131, 137, 137, 147, 155, 165, 168, 169, 186, 190, 203, 213, 219, 227, 228, 254, 254, 268, 276, 279, 292, 292, 327, 335, 358, 363, 417]}, "dispersion_cm-1": {"(ζ, 0, 0)": {"ζ = 0": [-207, -163, 0, 0, 0, 55, 76, 94, 104, 126, 128, 139, 145, 154, 159, 161, 169, 184, 192, 197, 212, 226, 236, 241, 255, 270, 272, 288, 291, 308, 311, 318, 330, 348, 390, 405], "ζ = 1/4*": [-152, -74, -57, 44, 58, 75, 83, 91, 111, 116, 126, 133, 135, 152, 163, 171, 185, 190, 194, 203, 207, 213, 230, 234, 259, 265, 266, 281, 287, 295, 302, 316, 326, 344, 377, 395], "ζ = 1/2": [-168, -145, -102, 43, 72, 87, 89, 107, 118, 131, 137, 137, 147, 155, 165, 168, 169, 186, 190, 203, 213, 219, 227, 228, 254, 254, 268, 276, 279, 292, 292, 327, 335, 358, 363, 417]}, "(0, ζ, 0)": {"ζ = 0": [-207, -163, 0, 0, 0, 55, 76, 94, 104, 126, 128, 139, 145, 154, 159, 161, 169, 184, 192, 197, 212, 226, 236, 241, 255, 270, 272, 288, 291, 308, 311, 318, 330, 348, 390, 405], "ζ = 1/4*": [-177, -151, 26, 36, 56, 61, 71, 92, 96, 109, 118, 119, 138, 144, 147, 162, 173, 198, 200, 208, 222, 224, 237, 252, 254, 262, 275, 281, 289, 301, 304, 325, 329, 339, 378, 406], "ζ = 1/2": [-175, -142, -48, -35, 43, 64, 78, 80, 82, 93, 108, 123, 124, 137, 153, 175, 185, 199, 208, 214, 226, 236, 236, 251, 260, 264, 270, 282, 290, 294, 307, 326, 332, 336, 356, 412]}, "(0, 0, ζ)": {"ζ = 0": [-207, -163, 0, 0, 0, 55, 76, 94, 104, 126, 128, 139, 145, 154, 159, 161, 169, 184, 192, 197, 212, 226, 236, 241, 255, 270, 272, 288, 291, 308, 311, 318, 330, 348, 390, 405], "ζ = 1/4*": [-187, -160, 16, 30, 38, 57, 80, 86, 102, 117, 129, 137, 142, 146, 155, 163, 177, 184, 192, 210, 213, 221, 231, 245, 259, 264, 273, 287, 288, 304, 314, 317, 329, 348, 390, 405], "ζ = 1/2": [-175, -151, -13, 42, 56, 62, 75, 94, 104, 106, 126, 132, 141, 142, 154, 163, 172, 194, 201, 206, 217, 219, 229, 246, 258, 265, 277, 279, 288, 301, 311, 319, 328, 349, 391, 406]}}, "density_of_states": {"bin_width_cm-1": 25, "percent_of_modes": [1, 2, 5, 7, 7, 8, 7, 7, 9, 7, 9, 8, 6, 5, 2, 2, 2], "percent_imaginary": 8.0}, "mean_frequency_cm-1": null, "zero_point_energy_meV_per_atom": null, "vibrational_entropy_J_per_K_mol_atoms": null, "isochoric_heat_capacity_J_per_K_mol_atoms": null}, "ground_state": {"method": "r²SCAN+U", "program": "our DFT code", "energy_above_hull_meV_per_atom": 281, "magnetic_order": "ferromagnetic", "kind_of_order_is_decided_in_this_method": false}, "notes_on_the_results": {"notes": ["For the interpolation, each force constant is shared among its pair's periodic images, with weights that fall as the seventh power of their distance, and the shares are then adjusted to meet Born and Huang's conditions of rotational invariance and zero stress. That leaves the modes at the superlattice's own wavevectors as they were calculated.", "The imaginary modes weren't calculated again with more k-points, although too few can make one where the bands are steep.", "There are imaginary modes at 8 of the 8 wavevectors that were calculated. The lowest calculated mode is 218i cm⁻¹ at q = (1/2, 1/2, 0). It has 83% of its kinetic energy on F. F moves furthest. So the crystal, as calculated, would distort at 0 K, unless zero-point motion prevents it. Heat can make such a structure stable, which harmonic phonons can't show.", "The sums over the modes don't count as values, since they need every mode to be real. With every imaginary mode, which is 8.0% of all, taken as a real one of the same size, the sums over the zone give a mean frequency of 200 cm⁻¹, a zero-point energy of 37.2 meV per atom, and at 298 K an entropy of 30.5 and a heat capacity of 22.8 J/(K·mol of atoms).", "It's calculated as a metal, without LO–TO splitting, so if the real crystal has a gap, the top of each band of modes may be too low.", "The forces are those of its calculated ferromagnetic order at 0 K.", "The dispersion's lines are in the reciprocal axes of the conventional cell, and run from Γ up to the wave that doubles the primitive cell. A point with * is interpolated, which is least sure for the lowest branches, and can make a real mode imaginary, or an imaginary one real. On a superlattice under 10 Å across, a low mode with * can be off by half or more, as one was in our test of HfVGe.", "The remaining notes are on the crystal's structure and ground state.", "The magnetic order is undecided, since the lowest states are too close to rank with confidence.", "The ground state's Fermi level lies about 0.2 eV above a gap of about 1.9 eV, with 1 electron between them for every 12 atoms, and about 0.2 eV below a gap of about 0.4 eV, with 1 hole between them for every 12 atoms.", "The crystal comes out as a metal with its U, which suits insulators: a U favours moments, and an order of charges or orbitals that would open a gap can be missed."]}, "run_times": {"this_property": ["Our DFT code, r²SCAN+U single point, 178 runs (spin-polarised): from 36 s (12 atoms, 384 k-points) to 3.1 min (24 atoms, 192 k-points) on 16 vCPUs (AMD EPYC), summing to 5.7 h.", "phonopy, phonon spectrum and thermal properties from given force constants (12 atoms): 3 s on 4 vCPUs (AMD EPYC).", "phonopy, phonon spectrum and thermal properties from given force constants (12 atoms): 4 s on 1 vCPU (Intel Xeon).", "phonopy, phonon density of states from given force constants (12 atoms): 1 s on 1 vCPU (Intel Xeon).", "phonopy, phonon dispersion from given force constants (12 atoms): 1 s on 1 vCPU (Intel Xeon).", "Together these used 91 vCPU-hours."]}}